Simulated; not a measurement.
{"material": "amorphous SiO₂/largely crystalline HfO₂ with an oxide layer of Ac, at 10.9×10¹⁴ cations/cm²", "family": "thinner and thicker dipole layers between amorphous silica and largely crystalline hafnia", "design": {"dopant": "Ac", "codopant": null, "share": 50, "cations": 12}, "added_cations_1e14_per_cm2": {"Ac": 10.88}, "method": "Learned potentials made this structure. NEP89 quenched the two films, and PET-MAD relaxed them, and then, with every mass set to 25 u, melted the middle of the stack at 5000 K, held it at 3200 K for 4.5 ps, cooled it to 1400 K in 9 ps and then to 100 K, and relaxed it. r²SCAN at 500 eV (PAW, Γ point, dipole correction) then relaxed it for up to 12 steps, towards 0.12 eV/Å. Atoms tagged 0 stayed where the potentials put them, and those tagged 2 moved as one body. The undoped stacks' and crystalline oxides' values were calculated beforehand in the DFT code, with the same PAW files. A threshold shift is the vacuum step of a blank, which is the same stack with a layer of HfO₂, less this stack's. The blank's layer has as many cations as this one. What HSE06 adds to the blank is taken from a blank with eight. No cell was tested for whether bonds still join the silica to the hafnia.", "check_against_measurements": "At this dose the method failed its check. With La, Al and Y, mean shifts from the blank were 0.37 V off, where predicting no shift gives 0.29, though the three came out in the measured order. From the stack with no layer, which wasn't the check's zero, they were 0.20 V off. The measured values were interpolated or scaled from other doses, and the other elements and quantities are unchecked at this one. No measured shift was compared for Ac.", "limits": "There is no silicon channel, gate metal or fixed charge, and the layer was put at the interface by hand. The potentials have no explicit long-range electrostatics. PET-MAD's energies favour large dipoles more than r²SCAN's do, so it probably exaggerates differences between layers. The slab's free faces can set its gap. The melt's height is fixed by an assumed volume for each oxide, which the added thickness mostly repeats.", "note": "This is one small glass. Its step scatters from glass to glass by 0.6 to 1.2 V, depending on the layer, so only the mean of many is a prediction. A state's shares are as the DFT code divides it among the atoms, and another division would give other shares.", "zero_of_the_shifts": "The blank only adds HfO₂ to HfO₂, which should shift nothing, yet its vacuum step lies 0.41 ± 0.05 V from that of the stack with no layer, for an unknown cause. So the zero of these shifts is unsure by about that much, and those from the blank were mostly more negative than the measured ones.", "threshold_shift_of_all_cells_V": {"mean": -0.761, "standard_error": 0.081, "cells": 127, "mean_from_the_stack_with_no_layer": -0.349}, "r2SCAN": {"vacuum_step_hafnia_less_silica_eV": 0.016, "slab_gap_eV": 3.409, "highest_filled_state_shares": {"Si": 0.0, "O": 0.95, "Hf": 0.04, "Ac": 0.01}, "lowest_empty_state_shares": {"Si": 0.17, "O": 0.7, "Hf": 0.01, "Ac": 0.12}, "threshold_shift_V": -0.721, "largest_force_left_eV_per_angstrom": 1.359, "dopants": {"Ac": {"effective_coordination_number": 5.99, "oxygen_bond_angstrom": 2.558, "share_of_its_oxygens_on_Si": 0.42, "share_of_its_oxygens_on_Hf": 0.65}}, "Si_O_Si_bridges": 39, "oxygens_on_one_Si": 18, "O_O_bonds": 0}, "structure_from_the_learned_potentials": {"cell_angstrom": [10.5, 10.5, 32.0], "elements": "Si Si O O Si O Si O O O O O Si O O O Si O O O O Si O O Si O O O O O Si O O O O O O Si O O Si O O O Si O O O O O O Si O Si O O O Si O Si Si O Si Si Si Si Si O Si O Si O O O O Hf O Hf O O Hf O O Hf Hf Hf O Hf Hf O Hf O O O O O O O O Hf Hf O O O Hf Hf O Hf O O O O O Hf O O Hf Hf O O O Hf O O O O O Hf O O O Hf Hf O O O O Hf Hf Hf O O O O O Ac Ac Ac Ac O O Ac O Ac O Ac O O O Ac O O Ac O O O O O Ac Ac O Ac O O", "tags": "111011001010100101001111001110011000111011100111001000000111101000000110222122221111121121111222212122212212221121122211112111211122212211212121111111111111111111111111111111", "positions_angstrom": [[0.464, 8.065, 10.967], [10.416, 5.197, 11.245], [9.585, 7.884, 10.087], [8.092, 8.083, 7.951], [0.248, 2.976, 9.237], [10.473, 1.024, 15.201], [3.524, 4.917, 7.976], [3.116, 3.634, 7.032], [4.097, 7.642, 9.69], [4.098, 6.416, 5.485], [5.958, 1.88, 12.347], [0.769, 2.7, 6.056], [4.492, 6.239, 10.409], [2.774, 8.664, 6.455], [2.64, 6.227, 7.618], [7.561, 1.51, 10.056], [5.498, 5.743, 6.117], [0.295, 4.511, 9.819], [1.29, 6.825, 5.529], [4.812, 10.078, 6.049], [6.142, 6.239, 10.496], [6.441, 2.395, 10.927], [1.777, 8.789, 10.205], [4.02, 9.844, 11.097], [6.309, 0.128, 6.243], [5.06, 5.32, 7.623], [3.683, 6.871, 14.512], [5.571, 5.125, 13.901], [3.707, 4.987, 9.654], [6.863, 2.955, 7.686], [2.055, 2.389, 7.012], [5.342, 2.227, 9.698], [4.069, 6.129, 12.002], [10.346, 6.828, 7.87], [1.585, 2.335, 8.57], [8.13, 5.674, 8.964], [1.771, 1.946, 12.648], [9.114, 1.528, 14.473], [6.795, 7.063, 17.826], [6.619, 6.899, 6.061], [0.31, 2.456, 12.151], [0.026, 2.099, 10.585], [9.397, 6.247, 18.24], [3.594, 10.123, 8.484], [2.75, 7.057, 6.224], [8.807, 5.576, 11.439], [7.004, 3.905, 10.968], [7.944, 0.389, 14.543], [6.418, 1.572, 5.484], [9.166, 7.465, 5.629], [9.549, 1.789, 12.908], [3.431, 10.082, 6.877], [10.021, 4.987, 6.118], [7.791, 7.989, 6.344], [2.642, 0.963, 6.514], [6.151, 4.342, 5.51], [6.517, 0.387, 7.828], [4.848, 6.558, 13.444], [0.263, 8.924, 12.306], [3.395, 9.117, 9.797], [4.177, 0.183, 15.325], [9.66, 3.036, 8.039], [7.491, 5.343, 10.44], [9.029, 7.041, 8.79], [10.364, 6.546, 6.259], [6.956, 3.012, 6.053], [6.589, 1.735, 8.713], [8.534, 3.008, 5.657], [9.867, 3.431, 6.464], [0.272, 4.089, 12.386], [8.37, 7.299, 17.544], [7.341, 9.453, 5.79], [5.967, 7.421, 26.51], [8.359, 9.17, 24.503], [3.16, 0.42, 26.458], [1.98, 0.202, 19.529], [5.638, 2.171, 24.699], [9.776, 0.417, 24.988], [5.966, 0.421, 26.51], [3.11, 9.172, 24.501], [5.513, 5.115, 18.315], [6.763, 7.434, 22.882], [1.778, 4.005, 22.625], [2.243, 1.899, 22.663], [2.798, 5.927, 16.171], [7.111, 9.17, 26.088], [1.624, 6.752, 21.714], [8.599, 1.976, 22.311], [4.525, 7.421, 24.984], [6.604, 5.193, 19.85], [3.526, 9.139, 22.107], [6.816, 0.253, 19.09], [1.321, 10.087, 17.774], [5.638, 5.67, 24.698], [3.109, 2.172, 24.501], [0.718, 0.417, 26.514], [3.109, 5.674, 24.501], [7.41, 3.05, 21.114], [8.408, 3.922, 26.462], [0.118, 5.454, 22.178], [1.863, 5.668, 26.088], [5.967, 3.922, 26.512], [0.388, 9.169, 24.7], [1.411, 7.227, 16.549], [7.112, 5.67, 26.089], [1.862, 2.168, 26.088], [3.886, 0.418, 19.09], [7.112, 2.17, 26.089], [0.717, 3.919, 26.516], [3.158, 3.92, 26.457], [9.954, 7.442, 22.879], [4.087, 7.336, 22.811], [8.359, 2.172, 24.504], [7.052, 9.26, 22.568], [3.986, 0.605, 22.82], [3.159, 7.421, 26.46], [9.775, 7.418, 24.989], [4.526, 3.922, 24.984], [5.378, 9.405, 21.324], [9.556, 3.767, 22.884], [0.777, 4.673, 20.167], [3.239, 5.492, 22.305], [0.387, 5.668, 24.702], [2.013, 4.64, 17.659], [8.871, 1.353, 17.805], [1.505, 2.081, 18.745], [0.386, 2.169, 24.703], [8.83, 0.014, 19.29], [4.634, 4.085, 22.819], [2.628, 4.187, 15.046], [0.719, 7.418, 26.513], [1.864, 9.167, 26.087], [9.775, 3.918, 24.989], [1.713, 10.435, 21.891], [8.408, 7.421, 26.463], [8.408, 0.419, 26.461], [2.963, 8.732, 20.183], [10.367, 9.217, 21.995], [4.526, 0.422, 24.985], [2.538, 3.752, 19.431], [5.637, 9.171, 24.698], [9.831, 0.41, 22.94], [8.359, 5.673, 24.503], [9.056, 5.654, 21.047], [2.571, 10.368, 15.277], [6.951, 5.287, 22.293], [7.727, 5.174, 15.014], [6.762, 1.616, 16.846], [3.939, 3.344, 13.36], [5.153, 10.132, 16.476], [8.854, 8.85, 17.901], [0.089, 9.142, 16.062], [0.832, 6.515, 11.389], [5.392, 1.677, 20.85], [8.472, 9.328, 21.178], [6.586, 9.879, 12.698], [6.774, 4.215, 16.978], [4.478, 3.386, 18.594], [4.647, 10.232, 13.833], [1.779, 2.189, 16.426], [4.258, 1.841, 15.34], [4.126, 6.473, 17.576], [1.265, 6.977, 19.216], [8.51, 2.895, 15.12], [3.559, 5.312, 20.31], [2.934, 2.256, 20.896], [5.995, 7.659, 13.234], [0.235, 9.306, 20.02], [5.116, 8.888, 18.732], [8.975, 4.037, 19.336], [6.966, 0.834, 22.566], [2.331, 10.056, 12.769], [9.474, 1.492, 20.513], [8.645, 7.194, 15.905]]}, "structure_after_r2SCAN": {"cell_angstrom": [10.5, 10.5, 32.0], "elements": "Si Si O O Si O Si O O O O O Si O O O Si O O O O Si O O Si O O O O O Si O O O O O O Si O O Si O O O Si O O O O O O Si O Si O O O Si O Si Si O Si Si Si Si Si O Si O Si O O O O Hf O Hf O O Hf O O Hf Hf Hf O Hf Hf O Hf O O O O O O O O Hf Hf O O O Hf Hf O Hf O O O O O Hf O O Hf Hf O O O Hf O O O O O Hf O O O Hf Hf O O O O Hf Hf Hf O O O O O Ac Ac Ac Ac O O Ac O Ac O Ac O O O Ac O O Ac O O O O O Ac Ac O Ac O O", "tags": "111011001010100101001111001110011000111011100111001000000111101000000110222122221111121121111222212122212212221121122211112111211122212211212121111111111111111111111111111111", "positions_angstrom": [[0.421, 8.091, 10.937], [10.439, 5.191, 11.202], [9.549, 7.881, 10.06], [8.092, 8.083, 7.951], [0.24, 2.972, 9.244], [10.06, 1.814, 15.056], [3.524, 4.917, 7.976], [3.116, 3.634, 7.032], [4.097, 7.671, 9.576], [4.098, 6.416, 5.485], [5.601, 2.098, 12.254], [0.769, 2.7, 6.056], [4.485, 6.304, 10.356], [2.774, 8.664, 6.455], [2.64, 6.227, 7.618], [7.397, 1.495, 10.131], [5.498, 5.743, 6.117], [0.317, 4.527, 9.75], [1.29, 6.825, 5.529], [4.812, 10.078, 6.049], [6.135, 6.299, 10.491], [6.228, 2.482, 10.865], [1.746, 8.766, 10.161], [3.989, 9.772, 11.152], [6.309, 0.128, 6.243], [5.06, 5.32, 7.623], [3.135, 7.424, 14.1], [4.928, 5.429, 14.106], [3.715, 5.004, 9.632], [6.863, 2.955, 7.686], [2.055, 2.389, 7.012], [5.257, 2.278, 9.539], [3.934, 6.223, 11.893], [10.346, 6.828, 7.87], [1.585, 2.335, 8.57], [8.13, 5.674, 8.964], [1.48, 1.774, 12.723], [8.656, 2.089, 14.299], [6.278, 7.289, 17.138], [6.619, 6.899, 6.061], [0.136, 2.433, 12.136], [-0.062, 2.091, 10.542], [8.816, 6.591, 17.749], [3.594, 10.123, 8.484], [2.75, 7.057, 6.224], [8.817, 5.508, 11.404], [6.897, 3.94, 10.827], [7.682, 0.77, 14.47], [6.418, 1.572, 5.484], [9.166, 7.465, 5.629], [9.127, 2.183, 12.726], [3.431, 10.082, 6.877], [10.021, 4.987, 6.118], [7.791, 7.989, 6.344], [2.642, 0.963, 6.514], [6.151, 4.342, 5.51], [6.517, 0.387, 7.828], [4.454, 6.813, 13.393], [0.13, 8.923, 12.249], [3.36, 9.126, 9.823], [3.814, 0.645, 15.3], [9.66, 3.036, 8.039], [7.474, 5.368, 10.433], [9.029, 7.041, 8.79], [10.364, 6.546, 6.259], [6.956, 3.012, 6.053], [6.589, 1.735, 8.713], [8.534, 3.008, 5.657], [9.867, 3.431, 6.464], [0.453, 4.085, 12.273], [7.841, 7.779, 17.22], [7.341, 9.453, 5.79], [5.194, 8.141, 26.278], [7.586, 9.89, 24.271], [2.386, 1.14, 26.225], [1.327, 0.847, 19.334], [4.865, 2.891, 24.467], [9.003, 1.137, 24.756], [5.193, 1.141, 26.278], [2.336, 9.892, 24.268], [4.94, 5.801, 18.128], [5.995, 8.185, 22.805], [0.996, 4.711, 22.406], [1.503, 2.583, 22.43], [2.156, 6.454, 15.886], [6.337, 9.89, 25.855], [0.79, 7.538, 21.535], [7.832, 2.704, 22.024], [3.752, 8.141, 24.751], [5.373, 6.75, 19.77], [2.809, 9.84, 21.905], [6.23, 0.861, 18.942], [0.798, 10.557, 17.656], [4.865, 6.39, 24.466], [2.336, 2.892, 24.269], [-0.056, 1.137, 26.281], [2.336, 6.394, 24.269], [6.684, 3.832, 20.755], [7.634, 4.642, 26.23], [-0.689, 6.146, 21.866], [1.089, 6.388, 25.856], [5.193, 4.642, 26.28], [-0.386, 9.889, 24.468], [0.847, 7.835, 16.205], [6.339, 6.39, 25.856], [1.089, 2.888, 25.856], [3.241, 1.048, 18.902], [6.338, 2.89, 25.856], [-0.056, 4.639, 26.284], [2.384, 4.64, 26.224], [9.123, 8.101, 22.68], [3.328, 8.031, 22.602], [7.586, 2.892, 24.272], [6.327, 9.977, 22.401], [3.248, 1.327, 22.615], [2.386, 8.141, 26.227], [9.001, 8.138, 24.756], [3.753, 4.642, 24.752], [4.67, 10.105, 21.164], [8.762, 4.488, 22.64], [0.064, 5.33, 19.948], [2.422, 6.219, 22.07], [-0.386, 6.388, 24.469], [1.401, 5.225, 17.389], [8.486, 1.37, 17.421], [0.809, 2.727, 18.536], [-0.387, 2.889, 24.471], [8.209, 0.47, 19.158], [3.838, 4.83, 22.571], [2.103, 4.666, 14.796], [-0.055, 8.138, 26.281], [1.09, 9.887, 25.855], [9.002, 4.638, 24.757], [0.996, 11.114, 21.73], [7.635, 8.141, 26.231], [7.635, 1.139, 26.229], [2.291, 9.4, 20.014], [9.68, 9.858, 21.852], [3.753, 1.142, 24.753], [1.847, 4.438, 19.219], [4.864, 9.891, 24.465], [9.089, 1.131, 22.698], [7.586, 6.392, 24.271], [8.299, 6.31, 20.675], [2.233, 10.802, 15.226], [6.175, 6.073, 22.002], [7.125, 5.768, 15.148], [6.332, 2.068, 16.672], [3.416, 3.606, 13.191], [4.72, 10.613, 16.51], [8.181, 9.187, 17.944], [-0.681, 9.934, 15.951], [0.815, 6.534, 11.325], [4.655, 2.34, 20.542], [7.78, 9.925, 21.048], [6.313, 10.106, 12.696], [6.441, 4.542, 17.277], [3.833, 4.141, 18.619], [4.432, 10.597, 13.898], [1.432, 2.705, 16.251], [3.926, 2.301, 15.266], [3.563, 6.968, 17.197], [0.635, 7.677, 18.933], [7.857, 3.394, 14.831], [2.58, 6.139, 20.079], [2.183, 2.932, 20.676], [5.688, 7.813, 13.25], [-0.446, 9.997, 19.889], [4.534, 9.428, 18.675], [8.468, 4.513, 19.04], [6.249, 1.569, 22.321], [2.241, 9.756, 12.973], [8.722, 2.153, 20.25], [8.229, 7.969, 15.616]]}, "run_times": ["melt and quench of 2 cells with the learned potential PET-MAD, 64 runs (174 atoms): 2,699 to 5,147 s each on 4 vCPUs (AMD EPYC, Intel Xeon).", "r²SCAN relaxation, 128 runs (174 atoms): 419 to 4,135 s each on 16 vCPUs (AMD EPYC, Intel Xeon).", "a step, with no result as it stopped with an error, 8 runs: 7 to 9 s each on 16 vCPUs (AMD EPYC, Intel Xeon)."]}